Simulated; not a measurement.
{"formula": "AgGaSiSe4", "space_group": "I-4", "property": "point defect", "of": {"defect": "Ag vacancy"}, "method": {"name": "r²SCAN+rVV10 supercell at one k-point, searched from several starting structures in PBEsol, corrected for its size, and set against HSE06's band edges", "program": "VASP 6.6.1, with our DFT code for the band edges and the permittivity, and pydefect 0.10.1 for the correction"}, "notes": ["Charges from +1 to −1 were calculated, in a supercell of 56 atoms whose images lie 11.5 Å apart. There, at one mean-value k-point, away from Γ, VASP relaxed eight defect structures with PBEsol, and then, with r²SCAN+rVV10, the best at each charge that the defect held. A relaxation stops, often at its first step in the second functional, once it is predicted to gain under 4 meV more in the first or 8 meV in the second, and that gain is counted. One that runs out of steps may have up to 50 meV left. The size correction (after Kumagai and Oba) uses a static permittivity of 9.3 to 10.0 by axis.", "The remaining notes are on the crystal's structure and ground state.", "r²SCAN+rVV10 puts Cu's and Ag's filled d levels too high, so such a compound's gap is typically 0.6 to 1.1 eV too narrow, and can close."], "caution": "Some of these results are doubtful; see the notes after them.", "values": {"host_band_gap_eV": 2.64, "stable_charges": [0, -1], "transition_levels": [{"charges": "0/-1", "above_valence_band_eV": 0.14, "below_conduction_band_eV": 2.5, "kind": "shallow acceptor"}], "formation_energy_with_fermi_level_at_valence_band_top_eV": {"+1": 1.06, "0": 0.95, "-1": 1.09}, "formation_energy_with_fermi_level_in_mid_gap_eV": -0.23, "growth_for_these_energies": {"favours_the_defect": "most", "chemical_potentials_from_elements_at_0_K_eV": {"Ag": -0.38}, "in_equilibrium_with": ["elemental Se", "solid SiSe₂ (structure by analogy)", "solid Ga₂Se₃ from the Materials Project"]}, "opposite_growth": {"chemical_potentials_from_elements_at_0_K_eV": {"Ag": 0.0}, "in_equilibrium_with": ["elemental Ag"], "adds_to_formation_energy_eV": 0.38}}, "structure": {"cell": {"a": 5.749, "c": 10.253}, "sites": [["Ag", "2a", 0, 0, 0], ["Ga", "2c", 0, 0.5, 0.25], ["Si", "2b", 0, 0, 0.5], ["Se", "8g", 0.2146, 0.2336, 0.6346]], "relaxed_in": "r²SCAN+rVV10", "starting_structure": "a guess, made by putting other elements into a structure that a learned potential had relaxed, and scaling its cell"}, "ground_state": {"method": "r²SCAN+rVV10", "program": "our DFT code", "energy_above_hull_meV_per_atom": 0, "magnetic_order": "none"}, "notes_on_the_results": {"notes": ["Aligned by the mean electrostatic potential, HSE06's valence-band top lies 0.38 eV below r²SCAN+rVV10's, and its conduction-band bottom 0.24 eV above r²SCAN+rVV10's, whose gap is 2.02 eV with the supercell's settings. Unless it is said below, a deep level stays put while those edges move, so its depth changes by that edge's shift.", "The level (0/−1) is shallow: no deeper state of its hole was found by a search that began in PBEsol, and a hydrogen-like model with a calculated band mass of 0.9 free-electron masses binds it by roughly 0.14 eV. No positive state was found to be stable in the gap (though +1 misses by only 0.11 eV).", "At a charge of −1, its 4 nearest Se (at first 2.63 Å away) move about 0.2 Å inwards.", "At a charge of +1 it or the atoms near it can rearrange, but the best such structure that was found misses being stable by 0.11 eV where it comes nearest: its 4 nearest Se (at first 2.63 Å away) move by 0.1 to 0.6 Å inwards, and two Se have formed a bond of 2.41 Å.", "With the Fermi level less than 1.55 eV below the conduction-band bottom its energy is below zero, so it would form until it had pushed the Fermi level back.", "HSE06 often makes so wide a gap too narrow, by a few tenths of an eV or, in the widest, by over 2 eV, so levels may lie further from one edge or both than is given, and one just inside the true gap may be missed. The edges' error also passes into the formation energies of charged states, and of those with a shallow or localised carrier."], "on_the_method": {"known_error": "This sort of defect wasn't checked systematically, but donors' levels deeper than 0.1 eV were 0.4 eV from measured ones on average, and anion vacancies' 0.6 eV; formation energies were 0.5 eV off for Schottky and Frenkel pairs, nearly all in halides, and a like calculation of neutral oxygen vacancies was 0.8 eV off."}}, "run_times": {"this_property": ["Our DFT code, r²SCAN single point, 2 runs (7 atoms): 9 s (4×4×4 k-mesh) and 13 s (245 k-points) on 4 vCPUs (AMD EPYC).", "Our DFT code, r²SCAN single point with band energies, 2 runs (7 atoms, 4×4×4 k-mesh): 8 s (bands at 13 k-points) and 14 s (bands at 63 k-points) on 4 vCPUs (AMD EPYC).", "Our DFT code, HSE06 single point with band energies (7 atoms, 4×4×4 k-mesh, bands at 3 k-points): 2.2 min on 16 vCPUs (Intel Xeon).", "Our DFT code, r²SCAN single point with band energies (7 atoms, 5×5×5 k-mesh, bands at 4 k-points): 14 s on 4 vCPUs (Intel Xeon).", "Our DFT code, r²SCAN DFPT Γ-point phonons, permittivity and Born charges with their ground state (7 atoms, 5×5×5 k-mesh, further k-points of its own for the field's response): 51 s on 16 vCPUs (Intel Xeon).", "pydefect, finite-size charge corrections, 10 runs: 2 to 3 s each on 4 vCPUs, summing to 21 s.", "Its runs, timed or not, include those on the perfect crystal, and any on an element, but not those behind its hull of competing phases."]}}